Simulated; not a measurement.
{"formula": "Tb3SbO7", "space_group": "Cmcm", "property": "phonon spectrum", "method": {"name": "harmonic phonons by finite displacements in r²SCAN", "program": "Our DFT code for the forces and phonopy 4.13 for the interpolation, with our own scripts for the force constants and sums", "known_error": "In our tests of r²SCAN on insulators without moments, the highest optical frequency at Γ, without any longitudinal shift, was typically 1.3% from the measured one (91 crystals) and the entropy at 298 K 1.2% (62), with nine in ten within about 6 and 4%, but one soft polar mode was 30% too low."}, "notes": ["The force constants are from frozen waves at 6 distinct wavevectors, on a superlattice that is at least 12 Å across.", "The LO–TO splitting is from Born charges and ε∞ found by perturbation theory in our DFT code with r²SCAN.", "The sums over the modes are given whether or not the crystal survives to each temperature, and leave out anharmonicity and thermal expansion.", "The sums also lack the part of the 4f electrons that are held in the core.", "An instability between the calculated wavevectors could be missed, as could a weak one to a uniform strain.", "The Debye temperature is that of a Debye spectrum with the same mean frequency, and can lie far from the usual one, which rests on the sound waves.", "The dispersion's lines are in the reciprocal axes of the conventional cell, and run from Γ up to the wave that doubles the primitive cell. A point with * is interpolated, which is least sure for the lowest branches, and can make a real mode imaginary. At ζ = 0 the longitudinal modes have their shift for that direction.", "Wavevectors q are in the reciprocal axes of the conventional cell. After ≡ comes the shortest equivalent one.", "Our tests of these vibrations against measurement had no crystal with a partly filled 4f shell in the core.", "The values leave out spin–orbit coupling.", "The remaining notes are on the crystal's structure and ground state.", "Tb is calculated as trivalent, with its 4f electrons held in the core, so their moment and levels are left out. Its PAW file is pslibrary's, regenerated with an added f projector that was set by agreement with VASP.", "Tb's filled 4f level can really lie above the anions' bands, and narrow the gap greatly.", "The gap in r²SCAN is usually too narrow, unless a real 4f level lies inside it.", "The ground state's values with spin–orbit coupling are our DFT code's without it, plus the changes that VASP finds in r²SCAN, since our DFT code can't add it with our PAW files that hold 4f electrons in the core."], "caution": "The crystal's structure or ground state is in some doubt; see the notes after the results.", "structure": {"cell": {"a": 7.447, "b": 10.536, "c": 7.49}, "sites": [["Tb", "4a", 0, 0, 0], ["Tb", "8g", 0.2338, 0.2663, 0.25], ["Sb", "4b", 0, 0.5, 0], ["O", "4c", 0, 0.1365, 0.25], ["O", "4c", 0, 0.4324, 0.25], ["O", "4c", 0, 0.8701, 0.25], ["O", "16h", 0.1955, 0.3759, 0.5299]], "relaxed_in": "r²SCAN", "starting_structure": "a calculated one from the Materials Project"}, "values": {"has_imaginary_modes": false, "highest_frequency_cm-1": 787, "optical_frequencies_at_gamma_cm-1": [30, 36, 87, 92, 94, 104, 123, 125, 129, 135, 137, 152, 162, 164, 169, 170, 177, 183, 183, 187, 190, 222, 243, 248, 266, 270, 287, 293, 306, 308, 325, 334, 338, 347, 349, 361, 362, 369, 382, 386, 388, 389, 408, 431, 452, 463, 471, 473, 475, 507, 509, 535, 545, 596, 609, 628, 642, 651, 669, 678, 723, 732, 787], "frequencies_at_zone_boundary_cm-1": {"q = (1, 0, 0) ≡ (0, 1, 0)": [23, 50, 50, 77, 93, 97, 100, 101, 103, 117, 122, 130, 131, 131, 135, 139, 149, 162, 171, 183, 187, 189, 192, 203, 221, 247, 249, 283, 284, 295, 298, 298, 307, 312, 339, 342, 354, 356, 373, 376, 377, 382, 388, 393, 404, 414, 417, 443, 447, 456, 488, 510, 515, 518, 548, 554, 565, 604, 625, 626, 678, 712, 720, 726, 737, 781], "q = (1, 0, 1/2) ≡ (0, 1, 1/2)": [34, 34, 88, 88, 96, 96, 103, 103, 106, 106, 126, 126, 138, 138, 139, 139, 146, 146, 187, 187, 199, 199, 202, 202, 221, 221, 257, 257, 274, 274, 299, 299, 325, 325, 344, 344, 344, 344, 367, 367, 388, 388, 404, 404, 409, 409, 430, 430, 442, 442, 501, 501, 526, 526, 526, 526, 601, 601, 646, 646, 672, 672, 701, 701, 778, 778], "q = (0, 0, 1/2)": [34, 34, 75, 75, 76, 76, 106, 106, 119, 119, 122, 122, 126, 126, 151, 151, 168, 168, 179, 179, 179, 179, 208, 208, 213, 213, 262, 262, 266, 266, 306, 306, 346, 346, 347, 347, 348, 348, 369, 369, 373, 373, 401, 401, 408, 408, 441, 441, 472, 472, 503, 503, 516, 516, 525, 525, 636, 636, 640, 640, 669, 669, 670, 670, 781, 781], "q = (1/2, 1/2, 0)": [50, 53, 61, 76, 77, 79, 89, 113, 115, 117, 118, 126, 128, 134, 139, 144, 156, 158, 159, 172, 175, 194, 203, 206, 217, 256, 259, 275, 291, 294, 298, 306, 309, 309, 313, 339, 348, 361, 367, 374, 379, 381, 386, 395, 409, 426, 432, 441, 444, 463, 484, 514, 516, 526, 556, 558, 584, 605, 620, 656, 661, 671, 724, 730, 734, 784], "q = (1/2, 1/2, 1/2)": [58, 58, 74, 74, 94, 94, 97, 97, 107, 107, 125, 125, 137, 137, 148, 148, 158, 158, 171, 171, 189, 189, 204, 204, 212, 212, 268, 268, 279, 279, 305, 305, 322, 322, 335, 335, 340, 340, 373, 373, 383, 383, 405, 405, 411, 411, 433, 433, 446, 446, 503, 503, 525, 525, 539, 539, 613, 613, 650, 650, 661, 661, 697, 697, 777, 777]}, "dispersion_cm-1": {"(ζ, 0, 0)": {"ζ = 0": [0, 0, 0, 30, 69, 87, 92, 94, 104, 123, 125, 134, 135, 137, 152, 162, 164, 169, 177, 183, 183, 187, 190, 208, 222, 243, 248, 266, 270, 287, 295, 306, 308, 325, 334, 338, 347, 361, 362, 367, 369, 382, 386, 388, 408, 431, 452, 458, 463, 471, 475, 507, 509, 510, 545, 577, 596, 609, 628, 642, 651, 678, 719, 723, 732, 787], "ζ = 1/2*": [47, 59, 68, 70, 71, 84, 93, 107, 111, 116, 117, 121, 129, 138, 143, 143, 151, 153, 164, 178, 187, 190, 200, 203, 217, 254, 263, 274, 275, 282, 292, 306, 309, 327, 337, 341, 355, 356, 362, 369, 373, 380, 382, 385, 421, 429, 436, 438, 445, 461, 485, 506, 508, 530, 551, 569, 582, 608, 619, 632, 671, 696, 716, 726, 734, 784], "ζ = 1": [23, 50, 50, 77, 93, 97, 100, 101, 103, 117, 122, 130, 131, 131, 135, 139, 149, 162, 171, 183, 187, 189, 192, 203, 221, 247, 249, 283, 284, 295, 298, 298, 307, 312, 339, 342, 354, 356, 373, 376, 377, 382, 388, 393, 404, 414, 417, 443, 447, 456, 488, 510, 515, 518, 548, 554, 565, 604, 625, 626, 678, 712, 720, 726, 737, 781]}, "(0, ζ, 0)": {"ζ = 0": [0, 0, 0, 30, 36, 87, 92, 97, 104, 123, 125, 129, 135, 137, 152, 162, 164, 170, 176, 177, 183, 183, 187, 201, 224, 243, 248, 266, 270, 293, 299, 308, 325, 334, 338, 347, 349, 361, 362, 369, 382, 383, 386, 388, 389, 408, 452, 456, 471, 473, 475, 487, 507, 535, 545, 548, 596, 609, 628, 651, 669, 678, 713, 723, 732, 787], "ζ = 1/2*": [27, 38, 55, 58, 87, 91, 93, 96, 105, 117, 118, 122, 128, 144, 144, 147, 151, 154, 155, 188, 188, 190, 197, 207, 219, 248, 258, 265, 284, 286, 298, 313, 315, 321, 340, 345, 353, 363, 364, 373, 375, 377, 383, 386, 398, 416, 441, 450, 456, 462, 481, 495, 515, 536, 546, 549, 584, 600, 627, 637, 668, 708, 712, 724, 734, 784], "ζ = 1": [23, 50, 50, 77, 93, 97, 100, 101, 103, 117, 122, 130, 131, 131, 135, 139, 149, 162, 171, 183, 187, 189, 192, 203, 221, 247, 249, 283, 284, 295, 298, 298, 307, 312, 339, 342, 354, 356, 373, 376, 377, 382, 388, 393, 404, 414, 417, 443, 447, 456, 488, 510, 515, 518, 548, 554, 565, 604, 625, 626, 678, 712, 720, 726, 737, 781]}, "(0, 0, ζ)": {"ζ = 0": [0, 0, 0, 30, 36, 90, 92, 94, 104, 123, 125, 129, 135, 137, 155, 162, 165, 169, 170, 177, 183, 183, 187, 190, 222, 247, 248, 266, 287, 293, 306, 308, 325, 330, 334, 338, 349, 353, 361, 362, 382, 386, 388, 389, 408, 431, 452, 463, 471, 473, 475, 507, 509, 509, 535, 545, 609, 628, 640, 642, 651, 669, 678, 723, 757, 787], "ζ = 1/4*": [30, 33, 40, 47, 67, 94, 95, 98, 102, 118, 125, 128, 132, 133, 158, 165, 167, 169, 170, 178, 181, 182, 186, 192, 219, 249, 250, 251, 283, 285, 298, 313, 333, 338, 340, 341, 348, 360, 361, 364, 380, 381, 389, 392, 407, 430, 442, 448, 472, 474, 491, 508, 509, 512, 528, 539, 619, 639, 640, 643, 648, 669, 675, 702, 769, 786], "ζ = 1/2": [34, 34, 75, 75, 76, 76, 106, 106, 119, 119, 122, 122, 126, 126, 151, 151, 168, 168, 179, 179, 179, 179, 208, 208, 213, 213, 262, 262, 266, 266, 306, 306, 346, 346, 347, 347, 348, 348, 369, 369, 373, 373, 401, 401, 408, 408, 441, 441, 472, 472, 503, 503, 516, 516, 525, 525, 636, 636, 640, 640, 669, 669, 670, 670, 781, 781]}}, "density_of_states": {"bin_width_cm-1": 40, "percent_of_modes": [1, 5, 10, 11, 8, 4, 5, 7, 7, 9, 6, 4, 4, 4, 1, 4, 4, 3, 1, 2]}, "mean_frequency_cm-1": 334, "mean_frequency_by_element_cm-1": {"Tb": 134, "Sb": 251, "O": 431}, "debye_temperature_of_the_mean_frequency_K": 641, "widest_gap_cm-1": 0, "zero_point_energy_meV_per_atom": 62.1, "vibrational_free_energy_meV_per_atom": {"50 K": 62, "100 K": 60, "200 K": 49, "298 K": 30, "600 K": -63, "1000 K": -244}, "vibrational_entropy_J_per_K_mol_atoms": {"50 K": 1.9, "100 K": 6.1, "200 K": 14.6, "298 K": 21.7, "600 K": 36.9, "1000 K": 49.1}, "isochoric_heat_capacity_J_per_K_mol_atoms": {"50 K": 3.7, "100 K": 8.8, "200 K": 15.9, "298 K": 19.6, "600 K": 23.3, "1000 K": 24.3}, "isochoric_specific_heat_at_298_K_J_per_g_K": 0.303, "mean_on_site_force_constant_N_per_m": {"Tb": 220, "Sb": 609, "O": 203}, "rms_displacement_along_one_axis_at_298_K_Å": {"Tb": 0.076, "Sb": 0.05, "O": 0.083}, "rms_displacement_along_one_axis_at_0_K_Å": {"Tb": 0.032, "Sb": 0.027, "O": 0.056}, "rms_displacement_by_axis_at_298_K_Å": {"Tb": {"a": 0.094, "b": 0.066, "c": 0.063}, "Sb": {"a": 0.053, "b": 0.049, "c": 0.047}, "O": {"a": 0.093, "b": 0.082, "c": 0.074}}}, "ground_state": {"method": "r²SCAN", "program": "our DFT code", "energy_above_hull_meV_per_atom": 0, "magnetic_order_without_4f_moments": "none"}, "notes_on_the_results": {"notes": ["The optical frequencies at Γ are without the shift of the longitudinal modes, which takes none above the highest.", "The zone's boundary is listed only where a wave doubles the cell. The softest mode there has 94% of its kinetic energy on Tb, and moves the atoms mostly along a. Tb moves furthest.", "The spectrum has no gap wider than 6 cm⁻¹.", "The remaining notes are on the crystal's structure and ground state.", "Learned potentials relaxed some other structures of this formula and put them higher, and DFT didn't calculate them, so one may still be lower."]}, "run_times": {"this_property": ["Our DFT code, r²SCAN single point (22 atoms, 4×4×4 k-mesh): 23 s on 4 vCPUs (AMD EPYC).", "Our DFT code, r²SCAN single point, 92 runs: from 11 s (22 atoms, 4×4×4 k-mesh) to 40 s (44 atoms, 32 k-points) on 16 vCPUs (AMD EPYC), summing to 36 min.", "Our DFT code, r²SCAN DFPT permittivity and Born charges with their ground state (22 atoms, 36 k-points, 144-point k-mesh for the field's response in a reduced basis): 2.8 min on 16 vCPUs (AMD EPYC).", "phonopy, phonon spectrum and thermal properties from given force constants (22 atoms): 4 s on 4 vCPUs (AMD EPYC).", "phonopy, phonon density of states from given force constants (22 atoms): 3 s on 4 vCPUs (AMD EPYC).", "phonopy, phonon dispersion from given force constants (22 atoms): 2 s on 4 vCPUs (AMD EPYC).", "Together these used 10 vCPU-hours."]}}